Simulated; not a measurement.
{"formula": "CsAuBi2", "space_group": "P2/m", "property": "band gap", "method": {"name": "HSE06, without phonons or spin–orbit coupling, but for the values that name the coupling", "program": "dft", "known_error": "In our tests HSE06 closed several narrow gaps, of up to 0.3 eV, and an optical one of 0.75 eV. A zero can also be false where the real crystal has a lower symmetry."}, "structure": {"cell": {"a": 5.329, "b": 4.432, "c": 6.708, "beta": 110.41}, "sites": [["Cs", "1a", 0, 0, 0], ["Au", "1g", 0.5, 0, 0.5], ["Bi", "2n", 0.2896, 0.5, 0.6469]], "relaxed_in": "r²SCAN+rVV10", "starting_structure": "a calculated one from the Alexandria database"}, "values": {"band_gap_eV": 0.0, "band_gap_with_spin_orbit_eV": 0.0}, "ground_state": {"method": "r²SCAN+rVV10", "program": "dft", "energy_above_hull_meV_per_atom": 0, "band_gap_eV": 0.0, "band_gap_with_spin_orbit_eV": 0.0, "magnetic_order": "none"}, "notes_on_the_results": {"notes": ["When HSE06 is made self-consistent with spin–orbit coupling, there is still no gap."]}, "run_times": {"this_property": ["HSE06 single point with band energies (4 atoms, 96 k-points, bands at 6 k-points): 20 s on 16 vCPUs (Intel Xeon).", "r²SCAN+SOC single point with band energies (4 atoms, 200 k-points, with a search for the band edges over many further k-points): 20 s on 16 vCPUs (Intel Xeon).", "HSE06+SOC single point with band energies (4 atoms, 96 k-points, bands at 2 k-points): 3.8 min on 16 vCPUs (Intel Xeon).", "r²SCAN single point (4 atoms, 72 k-points): 7 s on 4 vCPUs (Intel Xeon).", "r²SCAN single point (4 atoms, 1,400 k-points): 17 s on 16 vCPUs (Intel Xeon).", "r²SCAN single point with band energies (4 atoms, 288 k-points, bands at 425 k-points): 26 s on 16 vCPUs (AMD EPYC).", "Together these used 83 vCPU-minutes."]}}